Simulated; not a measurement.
{"formula": "Ag2GaSn", "space_group": "P4/mmm", "property": "Mössbauer parameters", "of": {"nucleus": "119Sn"}, "method": {"name": "r²SCAN", "program": "dft", "known_error": "In our tests its isomer shifts missed 27 measured ones by 0.12 mm/s on average, and its splittings were typically a quarter off, and too large for tin(II)."}, "notes": ["The parameters are for atoms at rest. Velocities are for the γ ray of 23.87 keV. The splitting has the sign of eQVzz, for the excited level's tabulated quadrupole moment Q of −132 mb (Stone, IAEA, INDC(NDS)-0833, 2021).", "The isomer shift is against CaSnO₃ or SnO₂, from the density at the nucleus by a straight line that is fitted to the measured shifts of 27 sites. How well it ranks similar crystals hasn't been tested.", "Spin–orbit coupling is left out, which can move the gradients at and beside Sn. In our tests it moved some heavy elements' by next to nothing, and Bi's in Bi₂Se₃ by over half.", "The remaining notes are on the crystal's structure and ground state.", "r²SCAN puts grey tin, the reference for Sn, about 0.1 eV per atom too far below white tin, the metal (against the real difference in Mehl et al., arXiv:2010.07168). So a metal's formation energy can be about 0.1 eV too high for each Sn atom, as our fit to measured intermetallics also finds, with a wide scatter. That changes its energy above the hull only where elemental Sn is a competing phase."], "caution": "Some of these results are doubtful; see the notes after them.", "values": {"sites": {"Sn": {"isomer_shift_mm_per_s": 2.38, "quadrupole_splitting_mm_per_s": 0.06}}}, "structure": {"cell": {"a": 4.205, "c": 4.379}, "sites": [["Ag", "2e", 0, 0.5, 0.5], ["Ga", "1a", 0, 0, 0], ["Sn", "1c", 0.5, 0.5, 0]], "relaxed_in": "r²SCAN", "starting_structure": "a calculated one from the Alexandria database"}, "ground_state": {"method": "r²SCAN", "program": "dft", "energy_above_hull_meV_per_atom": 143, "magnetic_order": "none"}, "notes_on_the_results": {"notes": ["At Sn, a coarser mesh of k-points changes the quadrupole splitting by 0.03 mm/s.", "So its gradient, in 10²¹ V/m², isn't given as a value: Vzz = −0.71 along c and η = 0.", "By Löwdin's projections, Sn's valence shell holds 1.51 s and 2.79 p electrons, of which the p orbital along the axis of Vzz holds 1.05 electrons, and the two across it 0.87 each on average. These counts move charge from anions to cations, so they compare only between sites with like neighbours, and to about 0.03 electron. In our tests an imbalance of under 0.2 electron followed the gradient poorly. In a few test crystals an s electron was worth about +3.6 mm/s of shift, and a p electron −0.4."]}, "run_times": {"this_property": ["r²SCAN single point with electric field gradients (4 atoms, 12,996 k-points): 26 s on 16 vCPUs (Intel Xeon).", "r²SCAN single point with electric field gradients (4 atoms, 5,096 k-points): 28 s on 4 vCPUs (Intel Xeon).", "r²SCAN single point (4 atoms, 2,662 k-points): 33 s on 4 vCPUs (Intel Xeon).", "Together these used 11 vCPU-minutes."]}}